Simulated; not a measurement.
{"material": "amorphous AlN", "nominal_atomic_percent": {"Al": 50.0, "N": 50.0}, "how_its_cells_were_made": "The learned potential PET-MAD-S 1.6 cooled 6 melts of about 100 atoms (starting temperature 3400 to 3800 K) at 75 to 83 K/ps, with its pressure corrected to DFT's, to 45% of their starting temperature, and then to 300 K in a few ps. VASP, in r²SCAN+rVV10 without spin, then relaxed each glass's atoms and volume at 0 K. Springs kept the hot anions from pairing. So fast a quench leaves more disorder than a real glass has, and the composition may really crystallise or unmix.", "cell": "Number 6 of 6. One cell's values scatter about the glass's.", "atoms_in_the_cell": {"Al": 50, "N": 50}, "structure": {"method": "A learned potential's quench, last relaxed in r²SCAN+rVV10 by our DFT code.", "cubic_cell_side_angstrom": 10.286, "positions_angstrom": {"Al": [[7.96, 8.46, 6.08], [2.53, 10.11, 3.45], [2.85, 6.05, 7.47], [6.79, 2.55, 1.6], [5.02, 1.14, 9.8], [7.08, 7.79, 3.34], [8.61, 6.38, 8.41], [3.91, 1.82, 1.58], [7.48, 4.29, 5.92], [0.34, 1.7, 9.06], [0.92, 0.6, 5.34], [6.15, 1.62, 6.95], [7.98, 4.55, 2.94], [3.22, 2.75, 8.45], [7.35, 0.8, 4.18], [2.31, 10.07, 8.1], [7.75, 0.82, 9.38], [0.79, 4.42, 2.08], [9.9, 9.49, 7.91], [8.93, 1.46, 6.59], [6.68, 9.65, 1.6], [9.6, 2.92, 4.15], [4.92, 9.37, 8.25], [5.73, 5.94, 8.4], [5.05, 4.47, 3.29], [4.37, 4.05, 6.15], [9.35, 9.31, 4.09], [2.68, 8.52, 5.8], [2.5, 2.86, 3.85], [0.79, 1.23, 2.19], [0.94, 4.78, 9.13], [9.24, 2.97, 0.51], [1.5, 3.15, 6.6], [4.0, 1.1, 5.88], [3.61, 4.33, 0.61], [8.05, 3.55, 8.52], [4.03, 7.28, 9.95], [4.18, 7.67, 2.73], [0.42, 7.34, 6.5], [5.33, 6.25, 5.29], [2.44, 5.72, 4.47], [1.02, 7.57, 9.38], [9.62, 6.2, 4.06], [6.28, 6.03, 0.97], [9.02, 6.37, 1.16], [2.6, 9.57, 0.48], [5.15, 9.26, 5.18], [9.8, 9.55, 0.47], [7.3, 8.24, 9.42], [1.58, 6.78, 1.6]], "N": [[7.98, 2.31, 3.19], [7.4, 5.18, 7.69], [6.37, 7.83, 5.17], [6.38, 4.41, 2.01], [2.55, 0.59, 1.8], [3.92, 9.6, 6.7], [3.72, 3.39, 2.52], [2.65, 4.01, 5.27], [1.09, 9.36, 6.62], [10.15, 1.25, 0.62], [2.69, 7.35, 8.74], [0.61, 10.14, 3.58], [3.63, 8.82, 4.13], [8.24, 6.51, 2.83], [9.23, 0.82, 8.26], [7.54, 2.56, 10.11], [0.1, 7.62, 0.81], [4.82, 5.59, 10.16], [0.08, 2.22, 5.73], [3.7, 10.1, 9.43], [7.62, 2.68, 6.88], [2.63, 1.19, 4.73], [1.06, 5.94, 3.21], [5.86, 4.43, 5.0], [6.16, 0.52, 8.45], [9.33, 4.49, 1.54], [7.73, 9.53, 3.13], [0.84, 2.86, 3.03], [3.04, 7.9, 1.25], [9.91, 3.48, 9.09], [8.88, 4.57, 4.66], [4.59, 5.75, 6.94], [7.93, 9.61, 0.19], [5.76, 0.73, 5.24], [0.15, 6.37, 8.21], [3.94, 2.64, 10.13], [8.53, 10.26, 5.54], [1.81, 5.04, 0.6], [9.46, 7.68, 5.16], [4.17, 6.1, 3.74], [7.76, 6.54, 10.12], [1.84, 1.62, 7.92], [2.07, 6.8, 5.91], [2.26, 4.3, 7.95], [4.47, 2.46, 7.06], [0.9, 9.45, 9.4], [8.44, 8.24, 7.85], [5.63, 0.99, 1.36], [5.86, 7.85, 1.91], [5.6, 7.82, 8.88]]}}, "density": {"method": "The volume that VASP's r²SCAN+rVV10 gave after the learned potential's quench.", "known_error": "It was 4% from the measured density (root mean square) in 45 oxide glasses and dense films.", "g_per_cm3": 3.13}, "thermal_conductivity": {"method": "Calculated by the harmonic theory of Allen and Feldman, in r²SCAN+rVV10 without spin, by our plane-wave PAW DFT code. That relaxed the cell's atoms again at its volume, to 0.003 eV/Å, and found its force constants by perturbation theory, at 500 eV and Γ. They were interpolated to 4×4×4 wavevectors, with the long-ranged forces of the Born charges. A mode's diffusivity sums its couplings to the others by the heat flux, and we gave that sum's delta function a Gaussian's standard deviation of 1.7 meV, which is four spacings of the lower half of the modes. The modes have Bose–Einstein statistics, and the structure is frozen at every temperature. Anharmonicity, the long free paths of sound waves, any electrons' heat and a film's interfaces are left out.", "known_error": "It usually reads low, and it failed its check on films. For about 55 bulk oxide glasses at room temperature, it gave a median 0.8 of the measured value, and 0.65 to 1.1 for eight in ten. About a quarter of those were measured as diffusivities, which we multiplied by our own heat capacities. For 19 oxide and nitride films the median was 0.8 too, but that range was 0.5 to 1.6, and it predicted the changes between one laboratory's films no better than assuming none. In–Zn and In–Ga–Zn oxides read 0.45 to 0.75, and no oxide of Hf or Zr could be checked. Other temperatures are nearly unchecked, and the cold values can be much lower still, as Si₃N₄'s was at 100 K.", "cautions": ["Some of these results are doubtful; see the notes after them."], "at_300_k_w_per_m_k": 1.73, "along_x_y_and_z_at_300_k_w_per_m_k": [1.84, 1.7, 1.66], "by_temperature_w_per_m_k": {"100 K": 0.643, "150 K": 1.05, "200 K": 1.35, "250 K": 1.58, "300 K": 1.73, "400 K": 1.94, "500 K": 2.05, "600 K": 2.12}, "notes_on_the_results": {"cautions": ["In this cell, halving or doubling the Gaussian changes the value at 300 K by 13%.", "In this cell, halving or doubling the Gaussian changes the value at 100 K by 29%."]}}, "dielectric_response": {"method": "Perturbation theory in r²SCAN+rVV10 by our DFT code, on a shifted 2×2×2 mesh, with the ions' part from the harmonic modes at Γ. One soft mode can dominate that part in a cell.", "known_error": "These weren't themselves checked against measurements. In 356 oxide cells both constants were a median 2% above those of a method in VASP, whose static constant erred by about 25% against measured oxides. That one was 1.6 to 1.8 times too high for five of nine films with much La or Zr, and only 0.4 to 0.6 of the four highest measured constants, those of Nb₂O₅, SrTa₂O₆, LaLuO₃ and a bismuth borate.", "electronic_dielectric_constant": 4.42, "static_dielectric_constant": 9.77, "mean_born_charges_e": {"Al": 2.61, "N": -2.61}}, "run_times": ["r²SCAN+rVV10 relaxation, perturbation theory with a field and Allen–Feldman sums in our DFT code (100 atoms): 335 s on 16 vCPUs (AMD EPYC)."]}